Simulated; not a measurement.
{"formula": "Zr3Cu2", "space_group": "P4/mmm", "property": "plasma frequency and Fermi velocity", "method": {"name": "r²SCAN", "program": "The DFT code and BoltzTraP2 26.3.1", "known_error": "In our tests on 28 metals, its plasma frequencies missed the measured ones by 13% in the median and were mostly too high, most of all in the magnets Fe and FeSn, at 1.7 and 2.6 times the measured."}, "notes": ["BoltzTraP2 interpolated the bands from 304 irreducible k-points. The sums over the Fermi surface are at 300 K, without spin–orbit coupling. The plasma frequency is Drude's, unscreened. All electrons are taken to have one mean free path λ, which isn't calculated. Correlations that make electrons heavier are left out.", "These are the figures of the magnetic order that is given, and can change much with that order.", "The remaining notes are on the crystal's structure and ground state.", "r²SCAN can give a metal moments that are too large, or that the real one lacks, and can choose the wrong order."], "caution": "The crystal's structure or ground state is in some doubt; see the notes after the results.", "structure": {"cell": {"a": 3.253, "c": 17.517}, "sites": [["Zr", "1a", 0, 0, 0], ["Zr", "1d", 0.5, 0.5, 0.5], ["Zr", "2g", 0, 0, 0.1861], ["Zr", "2g", 0, 0, 0.375], ["Cu", "2h", 0.5, 0.5, 0.0916], ["Cu", "2h", 0.5, 0.5, 0.2817]], "relaxed_in": "r²SCAN", "starting_structure": "a calculated one from the Alexandria database"}, "values": {"plasma_frequency_eV": 3.69, "rms_fermi_velocity_1e5_m_per_s": 3.9, "resistivity_times_mean_free_path_1e-16_ohm_m2": 15.2, "lowest_plasma_frequency_eV": 2.72, "highest_plasma_frequency_eV": 4.09, "resistivity_times_mean_free_path_along_best_axis_1e-16_ohm_m2": 12.1, "resistivity_times_mean_free_path_along_worst_axis_1e-16_ohm_m2": 31.0, "spin_polarisation_of_current_percent": -15}, "ground_state": {"method": "r²SCAN", "program": "dft", "energy_above_hull_meV_per_atom": 49, "magnetic_order": "ferromagnetic", "kind_of_order_is_decided_in_this_method": false}, "notes_on_the_results": {"notes": ["The plasma frequency is 4.09 eV in the ab plane and 2.72 along c, with a root mean square of 3.69.", "The resistivity times λ is 12.1 × 10⁻¹⁶ Ω m² in the ab plane and 31.0 along c, with a harmonic mean of 15.2.", "The mean plasma frequency is 2.41 eV for the majority spin and 2.79 eV for the minority spin, which add in squares. In these sums the two spins have 0.37 and 0.27 states per eV and atom, with root-mean-square velocities of 3.35 and 4.55 × 10⁵ m/s. With one relaxation time, the current's spin polarisation is 15%, in favour of the minority spin.", "The remaining notes are on the crystal's structure and ground state.", "The magnetic order is undecided, since the lowest states are too close to rank with confidence."]}, "run_times": {"this_property": ["r²SCAN single point with band energies, 5 runs (10 atoms, 484 k-points, spin-polarised): from 19 s (bands at 304 k-points) to 61 s (bands at 320 k-points) on 16 vCPUs, summing to 3.2 min.", "BoltzTraP2, band interpolation and Boltzmann transport, 3 runs (10 atoms, 19 bands): from 5 s (56 irreducible k-points) to 7 s (304 irreducible k-points) on 4 vCPUs (AMD EPYC), summing to 18 s.", "Together these used 52 vCPU-minutes."]}}